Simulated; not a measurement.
{"formula": "IrPdZnGa", "space_group": "F-43m", "property": "plasma frequency and Fermi velocity", "method": {"name": "r²SCAN", "program": "The DFT code and BoltzTraP2 26.3.1", "known_error": "In our tests on 28 metals, its plasma frequencies missed the measured ones by 13% in the median and were mostly too high, most of all in the magnets Fe and FeSn, at 1.7 and 2.6 times the measured."}, "notes": ["BoltzTraP2 interpolated the bands from 120 irreducible k-points. The sums over the Fermi surface are at 300 K, without spin–orbit coupling. The plasma frequency is Drude's, unscreened. All electrons are taken to have one mean free path λ, which isn't calculated. Correlations that make electrons heavier are left out."], "structure": {"cell": {"a": 6.055}, "sites": [["Ir", "4a", 0, 0, 0], ["Pd", "4b", 0.5, 0.5, 0.5], ["Zn", "4c", 0.25, 0.25, 0.25], ["Ga", "4d", 0.75, 0.75, 0.75]], "relaxed_in": "r²SCAN", "starting_structure": "a calculated one from the Alexandria database"}, "values": {"plasma_frequency_eV": 6.29, "rms_fermi_velocity_1e5_m_per_s": 7.35, "resistivity_times_mean_free_path_1e-16_ohm_m2": 10.6}, "ground_state": {"method": "r²SCAN", "program": "dft", "energy_above_hull_meV_per_atom": 42, "magnetic_order": "none"}, "notes_on_the_results": {"notes": ["On their own k-mesh, these sums have 0.39 states per eV and atom at the Fermi level."]}, "run_times": {"this_property": ["r²SCAN single point with band energies, 3 runs (4 atoms, 9×9×9 k-mesh): from 9 s (bands at 56 k-points) to 21 s (bands at 320 k-points) on 4 vCPUs (Intel Xeon), summing to 49 s.", "BoltzTraP2, band interpolation and Boltzmann transport, 2 runs (4 atoms, 3 bands): 7 s (56 irreducible k-points) and 7 s (120 irreducible k-points) on 4 vCPUs (Intel Xeon).", "Together these used 4.2 vCPU-minutes."]}}